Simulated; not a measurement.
{"formula": "C10H6Cu2N4", "space_group": "C2/c", "property": "band gap under pressure", "method": {"name": "r²SCAN+rVV10, from cells of slightly less and more volume with the shape and atoms relaxed, at 0 K", "program": "dft", "known_error": "In our tests of r²SCAN on nine mostly stiff crystals without moments, the gap's dE/d ln V was on average 1.0 eV from the measured one and its dE/dP 7 meV per GPa, though a soft crystal's error per GPa can be many times that."}, "notes": ["Its molecules, chains or layers are only weakly bound to one another, so the modulus, and any slope per GPa, is rough.", "The remaining notes are on the crystal's structure and ground state.", "The gap in r²SCAN+rVV10 is typically 20 to 30% too narrow, by our tests."], "caution": "Some of these results are doubtful; see the notes after them.", "values": {"gap_slope_with_pressure_meV_per_GPa": -42.8, "gap_slope_with_log_volume_eV": 0.56, "least_direct_gap_slope_with_log_volume_eV": -0.12, "hydrostatic_bulk_modulus_GPa": 13.1}, "structure": {"cell": {"a": 11.923, "b": 10.352, "c": 8.865, "beta": 115.93}, "sites": [["Cu", "8f", 0.1132, 0.0951, 0.4267], ["C", "8f", 0.0476, 0.5, 0.3333], ["C", "8f", 0.0478, 0.2683, 0.8327], ["C", "8f", 0.0879, 0.3779, 0.4086], ["C", "8f", 0.0956, 0.3824, 0.9158], ["C", "8f", 0.1414, 0.0267, 0.6308], ["N", "8f", 0.0445, 0.2677, 0.3315], ["N", "8f", 0.1453, 0.0231, 0.2515], ["H", "8f", 0.0833, 0.1767, 0.8946], ["H", "8f", 0.157, 0.3705, 0.5384], ["H", "8f", 0.1693, 0.3834, 0.043]], "relaxed_in": "r²SCAN+rVV10", "starting_structure": "a measured one from the Crystallography Open Database"}, "ground_state": {"method": "r²SCAN+rVV10", "program": "dft", "energy_above_hull_meV_per_atom": 284, "band_gap_eV": 1.61, "magnetic_order": "none"}, "notes_on_the_results": {"notes": ["With 2% less and more volume (steps of 0.02 in ln V), and the shape and atoms relaxed, the pressure changes by +0.28 and −0.24 GPa, which is a bulk modulus of 13.1 GPa. Each 1% of volume changes a by 0.80%, b by 0.12% and c by 0.16%, and the angles too.", "The r²SCAN+rVV10 gap changes by −11 meV when squeezed and by +12 meV when stretched, so dE/d ln V is 0.56 eV and dE/dP is −42.8 meV per GPa.", "The least direct gap changes by +3 meV when squeezed and by −2 meV when stretched, so its dE/d ln V is −0.12 eV and its dE/dP is 9.2 meV per GPa.", "A slope of under 1 eV in the volume is within the method's error, so even its sign is unsure.", "The remaining notes are on the crystal's structure and ground state.", "Its volume ends 6% smaller than in the measured structure from which it began. The calculation leaves out thermal and zero-point expansion."]}, "run_times": {"this_property": ["r²SCAN+rVV10 relaxation in a fixed cell, 9 runs (44 atoms, 100 k-points): from 18 s (1 step) to 64 s (8 steps) on 16 vCPUs (AMD EPYC), summing to 5.9 min.", "r²SCAN+rVV10 single point with band energies, 3 runs (44 atoms, 18 k-points): from 14 s (bands at 43 k-points) to 15 s (bands at 53 k-points) on 16 vCPUs (AMD EPYC), summing to 44 s.", "Together these used 1.8 vCPU-hours."]}}